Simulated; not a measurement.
{"formula": "OsAs2", "space_group": "Pnnm", "property": "the gap in a hybrid whose share of exact exchange follows the crystal's screening", "method": {"name": "a dielectric-dependent hybrid, starting from the crystal as relaxed in r²SCAN", "program": "dft", "run_in": "DD-r²SCANH with spin–orbit coupling", "in_general": "DD-r²SCANH is r²SCAN with a share 1/ε∞ of exact exchange at every range. Elements beyond Ni bring spin–orbit coupling, except beside some lanthanides. Zero-point motion, narrowing wide gaps by up to 1 eV, is omitted. Allowing for both, over 39 solids (Riemelmoser et al., 2026, Nat. Commun. 17, 8323) its mean error was 0.1 eV for gaps under 4.5 eV and 0.4 above. HSE06 rivals it only below 2 eV. The DFT code gives the permittivity and the levels, and our own scripts find the band edges among them.", "caveats": ["This hybrid has no fitted number, but its authors chose r²SCAN as its base by agreement with measured band gaps, and this crystal may have been among those compared."]}, "notes": ["The DFT code calculated the crystal as relaxed in r²SCAN, with no atom moved, in the dielectric-dependent hybrid DD-r²SCANH, which here is r²SCAN with 5.6% exact exchange at every range."], "structure": {"cell": {"a": 5.42, "b": 6.208, "c": 3.041}, "sites": [["Os", "2a", 0, 0, 0], ["As", "4g", 0.171, 0.3664, 0]], "relaxed_in": "r²SCAN", "starting_structure": "a measured one from the Crystallography Open Database"}, "values": {"band_gap_by_DD-r²SCANH_in_eV": 1.02, "excess_of_the_least_direct_gap_over_the_band_gap_by_DD-r²SCANH_in_eV": 0.25, "electronic_permittivity_by_r²SCAN": 17.89}, "notes_on_the_results": {"notes": ["That share is the inverse of the electronic permittivity, which by perturbation theory in r²SCAN is 17.9, the mean of the principal values 15.1, 17.7 and 20.9.", "Band gap in DD-r²SCANH, with spin–orbit coupling: 1.02 eV, indirect, from a point near k = (0, 0.39, 0.17) to a point near k = (0, 0, 0.21). The least direct gap is 1.27 eV, at a point near k = (0.01, 0.25, 0.22). Without the coupling the band gap is 1.07 eV. Here k is in the reciprocal axes of the conventional cell."]}, "run_times": {"this_calculation": ["r²SCAN DFPT permittivity and Born charges with their ground state (6 atoms, 224 k-points, further k-points of its own for the field's response): 44 s on 16 vCPUs (Intel Xeon).", "r²SCAN-based global hybrid single point (6 atoms, 180 k-points): 30 s on 16 vCPUs (Intel Xeon).", "r²SCAN-based global hybrid single point with band energies (6 atoms, 180 k-points, bands at 9 k-points): 79 s on 16 vCPUs (AMD EPYC).", "r²SCAN+SOC single point with band energies (6 atoms, 108 k-points, with a search for the band edges over many further k-points): 5 s on 16 vCPUs (AMD EPYC).", "r²SCAN-based global hybrid+SOC single point with band energies (6 atoms, 180 k-points, bands at 5 k-points): 5.5 min on 16 vCPUs (AMD EPYC).", "Together these used 2.2 vCPU-hours."]}}